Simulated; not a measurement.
{"formula": "AuCl", "space_group": "I4_1/amd", "property": "point defect", "of": {"defect": "Sr on Au's site"}, "method": {"name": "r²SCAN+rVV10 supercell at one k-point, searched from several starting structures in PBEsol, corrected for its size, and set against HSE06's band edges", "program": "VASP 6.6.1, with our DFT code for the band edges and the permittivity, and pydefect 0.10.1 for the correction"}, "notes": ["Charges from +1 to −1 were calculated, in a supercell of 48 atoms whose images lie 10.9 Å apart. There, at one mean-value k-point, away from Γ, VASP relaxed eight defect structures with PBEsol, and then, with r²SCAN+rVV10, the best at each charge that the defect held. A relaxation stops, often at its first step in the second functional, once it is predicted to gain under 4 meV more in the first or 8 meV in the second, and that gain is counted. One that runs out of steps may have up to 50 meV left. The size correction (after Kumagai and Oba) uses a static permittivity of 5.6 to 5.7 by axis.", "The band edges are HSE06's, by our DFT code, 2.1 eV apart. Aligned by the mean electrostatic potential, HSE06's valence-band top lies 0.41 eV below r²SCAN+rVV10's, and its conduction-band bottom 0.01 eV below r²SCAN+rVV10's, whose gap is 1.75 eV with the supercell's settings. These values leave out spin–orbit coupling, which narrows the ground state's gap by 0.36 eV. Unless it is said below, a deep level stays put while those edges move, so its depth changes by that edge's shift.", "The remaining notes are on the crystal's structure and ground state.", "In our tests on compounds of Rh, Ir, Pd, Pt or Au with oxygen or a halogen, the gap in r²SCAN+rVV10 was typically 30 to 50% narrower than HSE06's, which may itself be too wide.", "With spin–orbit coupling a gap in r²SCAN+rVV10 is usually too narrow, so it needn't be nearer the real one than the gap without."], "caution": "Some of these results are doubtful; see the notes after them.", "structure": {"origin_choice": 2, "cell": {"a": 6.723, "c": 8.588}, "sites": [["Au", "8c", 0, 0, 0], ["Cl", "8e", 0, 0.25, 0.1844]], "relaxed_in": "r²SCAN+rVV10", "starting_structure": "a calculated one from the Materials Project"}, "values": {"stable_charges": null, "transition_levels": null, "formation_energy_with_fermi_level_at_valence_band_top_eV": null, "formation_energy_with_fermi_level_in_mid_gap_eV": null}, "ground_state": {"method": "r²SCAN+rVV10", "program": "our DFT code", "energy_above_hull_meV_per_atom": 9, "magnetic_order": "none"}, "notes_on_the_results": {"notes": ["The defect's levels aren't settled, since at a charge of −1 the whole cell rearranged. Started from the same rearrangement, the perfect supercell gains nothing that matters in PBEsol, so the rearrangement is the defect's own, and reaches too far for this cell.", "The study goes on without counting those runs of the defect, so none of the numbers below is settled. That leaves no calculated state at a charge of −1, though one there may be stable. It may lie far lower, so any formation energy below may be far too high, and any charge beyond those that were calculated is a guess. As the Fermi level rises through the gap, the defect's charge goes from +1 to 0. (+1/0) lies 1.28 eV above the valence-band top and 0.87 eV below the conduction-band bottom. A missing state could only deepen the donor level.", "At a charge of +1, it has 5 Cl at 2.78 to 3.27 Å and 2 Au at 3.19 to 3.23 Å, where Au had 2 Cl at 2.31 Å and 2 Au at 3.20 Å, and lies 1.6 Å off the site. At a charge of 0, with one unpaired electron and 76% of the atoms' spin on four Au and two Cl, it has 5 Cl at 2.82 to 3.12 Å and 1 Au at 3.10 Å, where Au had 2 Cl at 2.31 Å and 1 Au at 3.20 Å, and lies 2.0 Å off the site, and 2 Au atoms have moved 1.0 Å off their sites.", "Formation energy, not settled: 2.91 eV with the Fermi level in mid-gap (1.83 eV at the valence-band top and 3.12 eV at the conduction-band bottom), with chemical potentials, counted from the elements at 0 K, of −7.53 eV for Sr and 0.00 eV for Au, in equilibrium with elemental Au, solid AuCl₂ from the Materials Project and solid SrAu₂Cl₈ from OQMD. By these energies the crystal can't form from Cl₂ at 1000 K and 1 bar (−1.20 eV for Cl), so, of the growths that its competing phases allow, the one that needs the least of that gas is taken, whether or not it is the best. These energies put the crystal 9 meV per atom above its competing phases of other formulas, which is within the functional's error, so it is taken as level with them, which narrows the chemical potentials' range or fixes them.", "At a charge of 0 the defect can capture a hole from the valence-band top, which frees 1.28 eV. Its luminescence isn't settled, since its levels aren't, so these numbers are only for information. The atoms then move, by 25.5 amu^½ Å in mass-weighted distance, and give 0.72 eV to phonons, so the emission peaks at 0.56 eV. By the forces that set off that motion, the phonons' mean energy is 11 meV, and so the Huang–Rhys factor is 68. That makes the band 0.21 eV wide at half its height in the cold, and 0.46 eV at 300 K. The two states' parabolas cross 0.11 eV up, which is the classical barrier to capture without light. Any error in HSE06's gap passes into these energies.", "At a charge of −1 at least one starting structure didn't settle, or rearranged the whole cell, and is left out.", "These further numbers aren't settled. A state at a charge of −1 isn't counted, since the whole cell rearranged. If it is counted, then by r²SCAN+rVV10's own states, at +1, 0 and −1, (0/−1) lies 0.85 eV below the conduction-band bottom. At a charge of 0 the search for a trapped electron found one that is bound by 1.33 eV, but only 17% of it lies on its leading atom. The distortion that traps the electron costs 0.75 eV, so that its light would peak at 0.06 eV.", "At a charge of 0 it has moved so far that it is really an interstitial beside a vacancy. Only the nearest neighbours are listed, so longer bonds may be left out."], "on_the_method": {"known_error": "Twenty donors' levels were 0.15 eV from measured ones on average, but the seven deeper than 0.1 eV were 0.4 off and the worst 1.4; formation energies were 0.5 eV off for Schottky and Frenkel pairs, nearly all in halides, and a like calculation of neutral oxygen vacancies was 0.8 eV off."}}, "run_times": {"this_property": ["Our DFT code, r²SCAN single point, 2 runs (8 atoms): 6 s (75 k-points) and 8 s (192 k-points) on 4 vCPUs (AMD EPYC).", "Our DFT code, r²SCAN single point with band energies, 2 runs (8 atoms, 75 k-points): 6 s (bands at 3 k-points) and 9 s (bands at 59 k-points) on 4 vCPUs (AMD EPYC).", "Our DFT code, HSE06 single point with band energies (8 atoms, 75 k-points, bands at 1 k-point): 33 s on 16 vCPUs (AMD EPYC).", "Our DFT code, r²SCAN single point with band energies (8 atoms, 5×5×5 k-mesh, bands at 4 k-points): 6 s on 4 vCPUs (AMD EPYC).", "Our DFT code, r²SCAN DFPT Γ-point phonons, permittivity and Born charges with their ground state (8 atoms, 72 k-points, 6×6×6 k-mesh for the density and further k-points of its own for the field's response): 42 s on 16 vCPUs (AMD EPYC).", "pydefect, finite-size charge corrections, 16 runs: 2 to 3 s each on 4 vCPUs, summing to 34 s.", "Its runs, timed or not, include those on the perfect crystal, and any on an element, but not those behind its hull of competing phases."]}}